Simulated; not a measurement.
{"formula": "Ti3Cu4", "space_group": "I4/mmm", "property": "lattice thermal conductivity", "of": {"temperature_K": 600}, "method": {"name": "the phonons' Boltzmann equation by relaxation times, with three-phonon and isotope scattering but none by electrons or spins, and wave-like tunnelling between branches, on forces from r²SCAN", "program": "The DFT code and phono3py 4.13, with our own scripts for the force constants", "known_error": "In our tests near 300 K, some in PBEsol, crystals that were too anharmonic for this method or had imaginary modes came out at 0.3 to 4 times the measured value."}, "notes": ["The forces are those of the antiferromagnetic state that was calculated, at 0 K. Heat that the spins carry is left out, and so is their scattering of phonons. That scattering would lower the lattice's part, above all where the spins are disordered. In r²SCAN the crystal has no gap, or one of under 0.1 eV. Heat that electrons carry, which is most of a good metal's, is left out, and so is their scattering of phonons. In our test, InAs, InSb and black phosphorus, whose calculated gaps are under 0.1 eV, came within 13% of their measured conductivities. Cu, TiC and θ-TaN came within 15% of the lattice's part in published calculations that have that scattering, but W was 4 times as high. Al was about 2 to 3.5 times as high as published even without it. TiN, HfN, TaC and NbC, which were checked for their high values, were 4 to 9 times as high as published lattice parts.", "The supercells' electrons are smeared by 0.2 eV, which weakens any anomaly that comes from the Fermi surface.", "Wavevectors q are in the reciprocal axes of the conventional cell.", "The remaining notes are on the crystal's structure and ground state.", "r²SCAN can give a metal moments that are too large, or that the real one lacks, and can choose the wrong order."], "caution": "Some of these results are doubtful; see the notes after them.", "structure": {"cell": {"a": 3.113, "c": 19.793}, "sites": [["Ti", "2a", 0, 0, 0], ["Ti", "4e", 0, 0, 0.293], ["Cu", "4e", 0, 0, 0.1342], ["Cu", "4e", 0, 0, 0.4295]], "relaxed_in": "r²SCAN", "starting_structure": "a measured one from the Crystallography Open Database"}, "values": {"conductivity_W_per_m_K": null}, "ground_state": {"method": "r²SCAN", "program": "dft", "energy_above_hull_meV_per_atom": 0, "magnetic_order": "antiferromagnetic", "kind_of_order_is_decided_in_this_method": false}, "notes_on_the_results": {"notes": ["The conductivity isn't settled, since the fitted force constants give imaginary phonons, among them one of 12i cm⁻¹ at q = (1/2, 1/2, 0) (in the Brillouin zone of I4/mmm), with 87% of its kinetic energy on Cu and 13% on Ti, so the crystal may be unstable at 0 K in this method, though the error from the fit or the k-points can be as large in a soft mode.", "With the imaginary modes simply left out, phono3py gives 3.3 W/(m K) at 600 K, as a mean over directions, with principal values from 2.6 to 3.6. That is by relaxation times and tunnelling, and without four-phonon scattering. It may be far off, and counts as no value. In our test in DFT, five real crystals with modes of up to 110i cm⁻¹ came out at 0.3 to 1.9 times their measured conductivities.", "Its harmonic spectrum, by frozen waves, leaves it unsettled whether any mode is imaginary. The lowest came out at 9i cm⁻¹ at q = (1/2, 1/2, 0).", "The remaining notes are on the crystal's structure and ground state.", "The magnetic order is undecided, since the lowest states are too close to rank with confidence."]}, "run_times": {"this_property": ["Drawing of randomly displaced supercells: 1 s on 4 vCPUs (AMD EPYC).", "r²SCAN single point, 54 runs (spin-polarised): from 3.5 min (42 atoms, 48 k-points) to 2.0 h (70 atoms, 50 k-points) on 16 vCPUs, summing to 18 h.", "phono3py, harmonic phonons, after a fit of force constants to given forces (7 atoms, 1,734 q-points): 9 s on 16 vCPUs (AMD EPYC).", "phono3py, phonon Boltzmann transport by relaxation times with three-phonon scattering, after a fit of force constants to given forces (7 atoms, 1,734 q-points): 95 s on 16 vCPUs (AMD EPYC).", "Together these used 284 vCPU-hours."]}}